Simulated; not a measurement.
{"formula": "TiVMoCo", "space_group": "F-43m", "property": "optical response and colour of a metal", "method": {"name": "r²SCAN", "program": "dft", "known_error": "In our tests on 21 metals, its reflectance near 633 nm missed the measured one by 4 percentage points in the median, but by 19 to 28 in copper, TiN and AuAl₂, and in an earlier test by 38 in VN."}, "notes": ["The spectrum is that of independent particles, without local fields or spin–orbit coupling. The free electrons' damping isn't calculated, but taken as 0.1 eV. The transitions between bands are smeared by 0.1 eV, and their lifetimes, which would smooth peaks and dips, are left out.", "A reflectance is a flat surface's at normal incidence, and the colour is that of its mirror reflection in daylight. They and ε are means over polarisations. The film is free-standing and has that mean ε, and the sunlight is AM1.5G. The sphere is far smaller than the wavelength, and a value for a range is a mean over photon energy.", "These are the figures of the magnetic order that is given, and can change much with that order. The plasma energy and colour can be far off if the moments are false. Its magnetic order, with its orbitals, has less symmetry than the structure, and so adds to any difference between polarisations. Domains, or warmth, would average that part out.", "The lowest plasmon is taken as the first energy at which ε₁ rises through zero with an ε₂ under 2, or under 5 if that zero is sharp. The strongest peak of energy loss can lie far higher. Over 8 eV ε₁ often grazes zero, so the plasmon can be many eV wide, and another zero could have counted. Its energy hasn't been tested against measurement.", "The remaining notes are on the crystal's structure and ground state.", "r²SCAN puts the magnetic metals Cr, Fe and Co too low in energy beside many of their compounds, so one that has been made can seem unstable, most of all where that element is among its competing phases.", "r²SCAN can give a metal moments that are too large, or that the real one lacks, and can choose the wrong order."], "values": {"unscreened_plasma_energy_of_free_electrons_eV": 3.22, "lowest_plasmon_eV": 10.57, "interband_onset_eV": null, "reflectance_percent": {"450 nm": 65, "550 nm": 64, "633 nm": 68, "650 nm": 67}, "permittivity_at_633_nm": {"ε1": -0.16, "ε2": 52}, "interband_ε2": {"0.5 eV": 60, "0.75 eV": 69, "1 eV": 64, "1.25 eV": 49, "1.5 eV": 44, "2 eV": 49, "3 eV": 26, "5 eV": 13}, "plasmonic_quality_−ε1/ε2_at_633_nm": 0.0, "colour_CIELAB": {"L*": 85, "a*": 2, "b*": 0, "C*": 2}, "sunlight_absorbed_by_an_opaque_piece_percent": 35, "daylight_through_a_10_nm_film_percent": 9, "absorption_of_a_small_sphere_in_water_um2_per_um3": {"400 to 700 nm": 7.5, "700 to 1350 nm": 2.7}, "mean_interband_ε2_from_800_to_2500_nm": 58}, "structure": {"cell": {"a": 6.013}, "sites": [["Ti", "4a", 0, 0, 0], ["V", "4b", 0.5, 0.5, 0.5], ["Mo", "4c", 0.25, 0.25, 0.25], ["Co", "4d", 0.75, 0.75, 0.75]], "relaxed_in": "r²SCAN", "starting_structure": "a calculated one from the Alexandria database"}, "ground_state": {"method": "r²SCAN", "program": "dft", "energy_above_hull_meV_per_atom": 102, "magnetic_order": "antiferromagnetic"}, "notes_on_the_results": {"notes": ["The mean ε₁ first rises through zero at 0.39 eV, but with an ε₂ of 83 that is too damped to count as a plasmon. The lowest zero that is sharp, or has little loss, is the plasmon at 10.57 eV.", "Up to 8 eV, the mean ε₂ of the transitions between bands has local peaks of 73 at 0.8 eV and 55 at 1.9 eV. It is already over 1 at 0.3 eV, the lowest energy that is looked at, so no onset is given. A clear window, in which it stays under 1 just above the plasmon, is looked for only where the plasmon lies under 5 eV.", "At 633 nm, by axis, ε is −3.0 + 52i along c, 1.3 + 52i along b and 1.3 + 52i along a.", "The absorption of a small sphere of it in water has no strong, clear peak between 0.5 and 5 eV, but rises to 37 μm² per μm³ by 5 eV. The sphere's plasmon needs ε₁ near −3.5 and a small ε₂.", "From 0.38 eV to 0.43 eV, ε₁ is negative for one polarisation and positive for another. But to count as hyperbolic it has to be larger in size than ε₂ in both, and no such range is 0.05 eV wide. Within that stretch it comes nearest at 0.40 eV, where ε is −7.5 + 90i along c and 6.1 + 78i along b."]}, "run_times": {"this_property": ["r²SCAN single point with independent-particle optics (8 atoms, 768 k-points, 384-point k-mesh for the optics, 133 bands, k·p interpolation between the k-points, spin-polarised): 4.2 min on 4 vCPUs (Intel Xeon)."]}}